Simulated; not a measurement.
{"formula": "K2NaIBr6", "space_group": "P-1", "property": "spin–orbit splittings at the band edges", "method": {"name": "r²SCAN with spin–orbit coupling", "program": "dft", "known_error": "In our tests on 11 semiconductors with no atom heavier than tellurium, r²SCAN's split-off energies were typically 5% under the measured ones (in Carrier and Wei, arXiv:cond-mat/0403409), while its gaps are usually too narrow, and its spin splittings have had only one test against measurement (Sakano et al., arXiv:1205.3005)."}, "notes": ["The bands, and so the gap, were made self-consistent with spin–orbit coupling, with no atom moved.", "The crystal has an inversion, which with time reversal keeps every level twofold, so no band's spins are split.", "Coordinates of k are in the reciprocal axes of the conventional cell.", "The remaining notes are on the crystal's structure and ground state.", "The gap of a halide in r²SCAN+rVV10 is typically 25 to 35% too narrow, by our tests.", "With spin–orbit coupling a gap in r²SCAN+rVV10 is usually too narrow, so it needn't be nearer the real one than the gap without."], "caution": "The crystal's structure or ground state is in some doubt; see the notes after the results.", "values": {"r²SCAN_gap_without_the_coupling_eV": 1.89, "r²SCAN_gap_with_the_coupling_eV": 1.77, "valence_top_at": "near k = (0.1, 0.29, −0.1)", "conduction_bottom_at": "near k = (−0.08, 0.04, 0.42)", "valence_spin_splitting_meV": 0, "valence_spin_splitting_coefficient_α_eV_Å": 0, "conduction_spin_splitting_meV": 0, "conduction_spin_splitting_coefficient_α_eV_Å": 0}, "structure": {"cell": {"a": 5.987, "b": 7.105, "c": 9.647, "alpha": 107.16, "beta": 123.92, "gamma": 81.73}, "sites": [["K", "2i", 0.2127, 0.7409, 0.4505], ["Na", "1a", 0, 0, 0], ["I", "1e", 0.5, 0.5, 0], ["Br", "2i", 0.1295, 0.2026, 0.3632], ["Br", "2i", 0.3146, 0.3909, 0.1693], ["Br", "2i", 0.5489, 0.8761, 0.1764]], "relaxed_in": "r²SCAN+rVV10", "starting_structure": "a calculated one from the Alexandria database"}, "ground_state": {"method": "r²SCAN+rVV10", "program": "dft", "energy_above_hull_meV_per_atom": 66, "magnetic_order": "none"}, "notes_on_the_results": {"notes": ["Without the coupling, neither edge is a threefold level that lies clear of the other bands, so no split-off energy is given.", "The remaining notes are on the crystal's structure and ground state.", "The crystal's relaxation moved far from the starting structure."]}, "run_times": {"this_property": ["r²SCAN single point (10 atoms, 36 k-points): 6 s on 4 vCPUs (Intel Xeon).", "r²SCAN single point (10 atoms, 144 k-points): 16 s on 16 vCPUs (Intel Xeon).", "r²SCAN single point with band energies (10 atoms, 36 k-points, bands at 117 k-points): 13 s on 16 vCPUs (Intel Xeon).", "r²SCAN single point with band energies (10 atoms, 36 k-points, bands at 37 k-points): 19 s on 4 vCPUs (Intel Xeon).", "r²SCAN+SOC single point with band energies (10 atoms, 36 k-points, with a search for the band edges over many further k-points): 23 s on 16 vCPUs (Intel Xeon).", "Together these used 16 vCPU-minutes."]}}